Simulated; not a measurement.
{"defect": "a vacancy of Si", "place": "7.9 Å into the Si₀.₅Ge₀.₅ from interface 1, strained Si₀.₅Ge₀.₅(001) under SiO₂", "stack": "SiO₂ on strained Si₀.₅Ge₀.₅(001)", "series": ["the vacancy at site 64 in a stack of SiO₂ on Si(001) (model 3), and in stacks of the same bonding, by the channel's share of Ge", "the Si vacancy in a stack of SiO₂ on strained Si₀.₅Ge₀.₅(001), by its depth at interface 1, strained Si₀.₅Ge₀.₅(001) under SiO₂"], "model": "The clean cell has 208 atoms and is 10.9 × 10.9 Å in the plane. It repeats 18 Å of Si₀.₅Ge₀.₅ and 12 Å of amorphous SiO₂, with no vacuum. In the plane the Si₀.₅Ge₀.₅ has r²SCAN's lattice constant of Si (a = 5.444 Å). The alloy is ordered, but its atoms that bond to the film's anions are all Si, and so are those that bear H. Its band edges are those of a 16-atom cell, which in r²SCAN lay within 0.06 eV (about 10% of the gap) of the mean of six random 64-atom ones. The film is one small, fully bonded network of about 2.2 g/cm³, which stands in for the glass. The channel's atoms with one, two and three bonds to O number 2, 5 and 2 at interface 1, and 2, 5 and 0 at interface 2. The cell has the bonds of a model of SiO₂ on Si(001). That is one of 48 networks that were annealed by switching bonds under a model of springs, with six H atoms on chosen sorts of site. The learned potential PET-MAD relaxed the lowest, and r²SCAN chose among eight for a low energy, a clean gap, a small field in the channel and a usual density. The cell was aged until 47 anneals and pushes with PET-MAD proposed nothing that r²SCAN put 0.01 eV lower. r²SCAN then relaxed its atoms and its period. A real interface has many local structures, and this is only one. The disorder of so small a cell leaves a built-in field of about 0.5 V/nm in the film, in HSE06, which shifts its levels with depth.", "method": "Plane-wave PAW DFT in our DFT code, with waves that fade out about a cutoff of 510 eV and end at 561, the one k-point (¼, ¼, ¼) and 0.01 eV of Gaussian smearing. The meta-GGA r²SCAN and the screened hybrid HSE06 each relaxed all the atoms, at a fixed lattice. The learned potential PET-MAD, which knows no charge, relaxed 66 starts near this site and proposed 20 forms. Rough neutral single points, and then the relaxed states' orbitals, suggested which charges could be stable with the Fermi level between about -0.2 and 1.1 eV on HSE06's scale below. No charge past ±4 was tried, nor past ±2 in a cell that differs from the clean one only by an O atom or an added H. r²SCAN relaxed the likeliest forms, and some that were built by rule, with the charge +2, +1, 0, −1, −2, −3 or −4. In each charge that it held, it also relaxed any new form among the lowest two that another learned potential found from those forms and 32 or more distortions. That search had two rounds, whose starts and forms are counted together, repeats included. The second had more and other distortions, and handed up to twice as many forms to r²SCAN. HSE06 relaxed the lowest of them and further starts, with the charge +1, 0, −1, −2, −3 or −4. Each charge's lowest state was then solved again, in every functional, with a free spin and a search for lower electronic states. A charge counts only if it stays at the defect. Its periodic images are removed by this study's own solution of Komsa and Pasquarello's model, with a Gaussian charge and a fitted dipole between layers of calculated permittivity, lined up at the far atoms. As a check, HSE06 relaxed each state again in a cell of twice the area, without that search. A layer's band edges are calculated apart, in the same functional on a k-mesh, and lined up by the potential at its inner atoms. They are the bulk material's, and lack a thin layer's confinement, though a monolayer's are those of the lone sheet. A crystal's have r²SCAN's shift from spin–orbit coupling, which nothing else has, and a glass's lie in the tails of its bands. No energy has vibrations or temperature.", "known_errors": "Against 10 measured levels of dangling bonds at Si and SiC under SiO₂, HSE06 was 0.58 eV off on average (28% of the gap). That failed our check, as it did no better between like cases than predicting no change. On Si its +1/0 levels were on average 0.31 eV too low (28%), and its 0/−1 levels 0.13 eV too high (12%). On SiC those of a C adatom over a second-layer C, which may not be the measured centre, were 2.01 eV too high (62%). Against 46 measured levels of main-group defects in bulk crystals, placed in the middle of such stacks' channels, HSE06 gave a value for 43, and was 0.13 eV off on average (7% of the gap). That missed our marks, but beat predicting no change between like cases. Against 24 measured levels of transition metals placed likewise, HSE06 was 0.18 eV off on average (13% of the gap). That passed our check. Against 9 measured levels in insulators, which are less surely assigned, HSE06 gave a value for 7, and was 0.54 eV off on average (8% of the insulator's calculated gap), mostly too low. That missed our marks, but beat predicting no change between like cases. Against 36 measured valence offsets at insulators, HSE06 was 0.73 eV off on average (36% of their size), mostly too low. That missed our marks, but beat predicting no change between like cases. HSE06's isotropic hyperfine couplings were a median of 22% from 9 measured ones. That missed our marks, but beat predicting no change between like cases. This stack's HSE06 barrier for electrons from Si₀.₅Ge₀.₅ into amorphous SiO₂, as a mean over its interfaces, is 0.70 eV (23%) under one laboratory's measurement. A 4×4 k-mesh moved r²SCAN's formation energies of seven defects by up to 0.03 eV (about 1%) in a stack on Si that is 12 Å wide, and a Si vacancy's by 0.18 eV (about 5%) in one of 11 Å. The search for forms had one round unless the method says two, and it can miss a lower one, above all in a glass. After one round, a harder search put some charge over 0.1 eV lower in r²SCAN in 18 of 70 random defects, by 0.55 eV on average (19% of those formation energies) and up to 1.3. After two, a third round did so in 8 of 50 others, by 0.47 eV on average (23% of those formation energies) and up to 1.0. A state with fewer than two unpaired electrons had our DFT code's light search for lower electronic states, and its standard one lowered none of 180 such states. In 139 defects, VASP's r²SCAN levels on the same structures differed by 0.02 eV on average (0.8% of the first layer's HSE06 gap).", "notes": ["In HSE06's charge −3 a neighbouring Si has moved into the vacant site and left its own, which makes another defect. So a level between such a charge and another joins two different defects.", "In charge −3 the atoms ended in different forms in HSE06 and r²SCAN, so part of their difference is one of structure.", "At a level outside the gap of Si₀.₅Ge₀.₅, one of the two charges would in time give its carrier to those bands. It stays at the defect here, since this thin cell's gap is wider or its own atoms hold it."], "conventions": "Edges, levels and orbitals count from each functional's own valence edge of Si₀.₅Ge₀.₅, where that layer comes nearest to the defect. A formation energy has the Fermi level there, and exchanges atoms with Si. A solid element has its r²SCAN structure, a dense k-mesh, and no spin unless it's Cr, Mn, Fe, Co or Ni. Atoms keep their numbers in the clean stack. The near atoms' places count from the defect's centre, with z across the layers. Each is at its periodic image nearest that, so a bond may cross the cell's edge. An IAO charge is an atom's charge in our DFT code's intrinsic atomic orbitals. A distortion includes any shift of whole layers against each other, which so small a cell can exaggerate.", "the_site_in_the_clean_stack_in_HSE06": {"atoms": [{"atom": "Si64", "bonds_angstrom": ["Si 2.327", "Si 2.347", "Ge 2.376", "Ge 2.382"], "bond_angles_degrees": [104.1, 109.1, 109.7, 110.4, 111.5, 112.0], "iao_charge": 0.05}], "distances_between_its_neighbours_angstrom": [3.71, 3.82, 3.88, 3.88, 3.89, 3.92]}, "band_edges_eV": {"HSE06": {"Si₀.₅Ge₀.₅": {"valence": 0.0, "conduction": 0.74}, "amorphous SiO₂": {"valence": -3.97, "conduction": 3.5}}, "HISS": {"Si₀.₅Ge₀.₅": {"valence": 0.0, "conduction": 0.98}, "amorphous SiO₂": {"valence": -4.51, "conduction": 4.03}}, "TASK": {"Si₀.₅Ge₀.₅": {"valence": 0.0, "conduction": 0.72}, "amorphous SiO₂": {"valence": -3.77, "conduction": 4.72}}, "r²SCAN": {"Si₀.₅Ge₀.₅": {"valence": 0.0, "conduction": 0.42}, "amorphous SiO₂": {"valence": -3.35, "conduction": 3.01}}, "G₀W₀ from HSE06, in the bulk crystal, on HSE06's scale, with no like correction to the defect's levels": {"known_error": "G₀W₀'s edges aren't shown to be better than the hybrids'. It has no vertex terms or vibrations, its gap of Si is 1.41 eV, or 26% over the 1.12 measured at room temperature, and a start from r²SCAN made seven crystals' gaps 6 to 15% narrower.", "Si₀.₅Ge₀.₅": {"valence": -0.55, "conduction": 0.43}}}, "lowest held charges as the Fermi level rises through the gap of Si₀.₅Ge₀.₅": {"HSE06": ["0", "−1", "−2"], "HISS": ["0", "−1", "−2"], "TASK": ["0", "−1", "−2"], "r²SCAN": ["0", "−1", "−2"]}, "charge_transition_levels": [{"charges": "0/−1", "eV": {"HSE06": 0.25, "HISS": 0.47, "TASK": 0.16, "r²SCAN": 0.03}, "against Si₀.₅Ge₀.₅": {"in the gap": ["HSE06", "HISS", "TASK", "r²SCAN"]}, "in_HSE06": {"both_charges_can_be_the_lowest": true, "mass_weighted_distortion_angstrom_root_u": 2.6, "from the edges of Si₀.₅Ge₀.₅, eV": {"over_valence": 0.25, "under_conduction": 0.49}, "from the edges of amorphous SiO₂, eV": {"over_valence": 4.21, "under_conduction": 3.26}, "at the fixed atoms of charge 0": {"vertical_level_eV": 0.41, "relaxation_energy_eV": 0.16}, "at the fixed atoms of charge −1": {"vertical_level_eV": 0.09, "relaxation_energy_eV": 0.16}, "eV in a cell of twice the area": 0.25}}, {"charges": "−1/−2", "eV": {"HSE06": 0.5, "HISS": 0.78, "TASK": 0.37, "r²SCAN": 0.33}, "against Si₀.₅Ge₀.₅": {"in the gap": ["HSE06", "HISS", "TASK", "r²SCAN"]}, "in_HSE06": {"both_charges_can_be_the_lowest": true, "from the edges of Si₀.₅Ge₀.₅, eV": {"over_valence": 0.5, "under_conduction": 0.24}, "from the edges of amorphous SiO₂, eV": {"over_valence": 4.47, "under_conduction": 3.0}, "at the fixed atoms of charge −1": {"vertical_level_eV": 0.78, "relaxation_energy_eV": 0.28}, "at the fixed atoms of charge −2": {"vertical_level_eV": 0.26, "relaxation_energy_eV": 0.24}, "eV in a cell of twice the area": 0.36}}, {"charges": "−2/−3", "eV": {"HSE06": 1.03, "HISS": 1.28, "TASK": 0.97, "r²SCAN": 0.8}, "against Si₀.₅Ge₀.₅": {"over the conduction edge": ["HSE06", "HISS", "TASK", "r²SCAN"]}, "in_HSE06": {"both_charges_can_be_the_lowest": true, "note": "The two charges differ in their bonds, so the distortion and any relaxation energy include that rebonding, which may have a barrier.", "from the edges of Si₀.₅Ge₀.₅, eV": {"over_valence": 1.03, "under_conduction": -0.3}, "from the edges of amorphous SiO₂, eV": {"over_valence": 5.0, "under_conduction": 2.47}, "at the fixed atoms of charge −2": {"vertical_level_eV": 1.18, "relaxation_energy_eV": 0.15}, "at the fixed atoms of charge −3": {"vertical_level_eV": 0.93, "relaxation_energy_eV": 0.1}, "eV in a cell of twice the area": 1.18}}], "U = E(q+1) + E(q−1) − 2E(q), in eV, by q": {"0": {"r²SCAN": 0.57}, "−1": {"HSE06": 0.25, "HISS": 0.31, "TASK": 0.21, "r²SCAN": 0.3}, "−2": {"HSE06": 0.53, "HISS": 0.5, "TASK": 0.6, "r²SCAN": 0.48}}, "charge_states": [{"charge": "0", "formation_energy_eV": {"HSE06": 3.19, "HISS": 3.83, "r²SCAN": 3.06}, "in_HSE06": {"net_spin_moment_mu_B": 0, "atoms": [{"atom": "Si72", "bonds_angstrom": {"Si78": 2.356, "Ge75": 2.393, "Ge57": 2.577, "Ge71": 2.704}, "bond_angles_degrees": [97.3, 99.3, 99.7, 100.2, 107.3, 148.8], "iao_charge": 0.07, "iao_charge_in_the_clean_stack": 0.05}, {"atom": "Si55", "bonds_angstrom": {"Si46": 2.333, "Ge47": 2.376, "Ge61": 2.484}, "bond_angles_degrees": [102.7, 105.6, 106.4], "iao_charge": 0.01, "iao_charge_in_the_clean_stack": 0.05}, {"atom": "Ge56", "bonds_angstrom": {"Si48": 2.396, "Ge43": 2.426, "Ge59": 2.549}, "bond_angles_degrees": [101.1, 101.3, 104.6], "iao_charge": -0.07, "iao_charge_in_the_clean_stack": -0.05}, {"atom": "Ge71", "bonds_angstrom": {"Si80": 2.423, "Ge79": 2.447, "Ge63": 2.608, "Si72": 2.704}, "bond_angles_degrees": [96.9, 98.1, 100.1, 103.5, 108.1, 146.7], "iao_charge": -0.03, "iao_charge_in_the_clean_stack": -0.04}], "distances_across_the_defect_angstrom": {"Si72–Ge71": 2.7, "Si55–Ge56": 3.23, "Ge56–Ge71": 3.49, "Si72–Ge56": 3.51, "Si72–Si55": 3.57, "Si55–Ge71": 3.66}, "new_bonds_angstrom": {"Ge71–Si72": 2.7}, "largest_move_of_a_host_atom_angstrom": {"within 5 Å": 0.51, "beyond": 0.13}, "localised_orbitals": [{"eV": 0.39, "spin": "both", "filling": 0.0, "share_on_the_near_atoms": 0.59, "largest_shares": {"Ge71": 0.12, "Ge57": 0.07, "Ge63": 0.06}}, {"eV": 0.57, "spin": "both", "filling": 0.0, "share_on_the_near_atoms": 0.62, "largest_shares": {"Si55": 0.19, "Ge56": 0.15, "Ge59": 0.07, "Ge61": 0.05}}], "included_correction_for_periodic_images_eV": 0.0, "near_atoms_angstrom": {"Si72": [0.94, 0.95, 1.48], "Ge71": [-0.92, -1.01, 1.52], "Ge56": [1.08, -1.13, -1.34], "Si55": [-1.16, 1.2, -1.39], "Ge57": [2.52, 2.46, 0.12], "Ge63": [-2.49, -2.55, 0.12], "Ge61": [-2.63, 2.61, 0.02], "Ge59": [2.6, -2.66, 0.03], "Si78": [-0.13, 2.58, 2.8], "Ge43": [2.7, -0.01, -2.76], "Ge75": [2.61, -0.08, 2.84], "Si46": [-0.01, 2.69, -2.78], "Ge47": [-2.71, 0.05, -2.78], "Ge79": [-2.68, 0.1, 2.81], "Si48": [0.01, -2.72, -2.78], "Si80": [0.08, -2.72, 2.91], "Ge54": [1.3, 4.03, -1.31]}}, "change of HSE06's formation energy in a cell of twice the area, eV": 0.03}, {"charge": "−1", "formation_energy_eV": {"HSE06": 3.44, "HISS": 4.3, "r²SCAN": 3.08}, "in_HSE06": {"net_spin_moment_mu_B": 1, "atoms": [{"atom": "Si72", "bonds_angstrom": {"Si78": 2.357, "Ge75": 2.402, "Ge57": 2.495}, "bond_angles_degrees": [97.5, 100.6, 103.7], "iao_charge": -0.03, "iao_charge_in_the_clean_stack": 0.05}, {"atom": "Si55", "bonds_angstrom": {"Si46": 2.341, "Ge47": 2.389, "Ge61": 2.508}, "bond_angles_degrees": [100.5, 103.9, 105.4], "iao_charge": 0.04, "iao_charge_in_the_clean_stack": 0.05}, {"atom": "Ge56", "bonds_angstrom": {"Si48": 2.403, "Ge43": 2.441, "Ge59": 2.574}, "bond_angles_degrees": [99.1, 100.0, 104.0], "iao_charge": -0.04, "iao_charge_in_the_clean_stack": -0.05}, {"atom": "Ge71", "bonds_angstrom": {"Si80": 2.431, "Ge79": 2.463, "Ge63": 2.551}, "bond_angles_degrees": [95.9, 97.3, 103.7], "iao_charge": -0.13, "iao_charge_in_the_clean_stack": -0.04}], "distances_across_the_defect_angstrom": {"Si72–Ge71": 2.83, "Si55–Ge56": 3.09, "Ge56–Ge71": 3.33, "Si72–Ge56": 3.42, "Si72–Si55": 3.43, "Si55–Ge71": 3.53}, "largest_move_of_a_host_atom_angstrom": {"within 5 Å": 0.48, "beyond": 0.09}, "hirshfeld_spins": {"Si72": 0.23, "Ge71": 0.13, "Ge57": 0.07, "Ge63": 0.07}, "hyperfine_couplings_MHz": [{"atom": "Si72", "isotope": "Si-29", "isotropic": -525.0, "principal_values": [-570.3, -505.6, -499.0]}, {"atom": "Ge71", "isotope": "Ge-73", "isotropic": -195.9, "principal_values": [-204.5, -193.1, -190.2]}, {"atom": "Si66", "isotope": "Si-29", "isotropic": -81.3, "principal_values": [-89.5, -78.4, -75.9]}, {"atom": "Ge57", "isotope": "Ge-73", "isotropic": -72.3, "principal_values": [-76.8, -71.2, -68.8]}], "localised_orbitals": [{"eV": -0.21, "spin": "down", "filling": 1.0, "share_on_the_near_atoms": 0.46, "largest_shares": {"Ge71": 0.07, "Ge56": 0.06, "Si72": 0.05, "Si55": 0.04}}, {"eV": 0.12, "spin": "up", "filling": 1.0, "share_on_the_near_atoms": 0.6, "largest_shares": {"Ge71": 0.14, "Ge57": 0.07, "Ge63": 0.06}}, {"eV": 0.77, "spin": "down", "filling": 0.0, "share_on_the_near_atoms": 0.6, "largest_shares": {"Si72": 0.15, "Ge71": 0.08, "Ge56": 0.06, "Si55": 0.05}}, {"eV": 0.83, "spin": "up", "filling": 0.0, "share_on_the_near_atoms": 0.61, "largest_shares": {"Si55": 0.18, "Ge56": 0.15, "Ge59": 0.07, "Ge61": 0.06}}, {"eV": 0.88, "spin": "down", "filling": 0.0, "share_on_the_near_atoms": 0.61, "largest_shares": {"Si55": 0.14, "Ge56": 0.11, "Ge59": 0.06, "Si72": 0.06}}], "included_correction_for_periodic_images_eV": 0.03, "near_atoms_angstrom": {"Si72": [0.99, 1.02, 1.37], "Ge71": [-0.93, -1.05, 1.39], "Ge56": [1.02, -1.1, -1.31], "Si55": [-1.09, 1.15, -1.36], "Ge57": [2.58, 2.52, 0.15], "Ge63": [-2.53, -2.6, 0.15], "Ge61": [-2.61, 2.58, 0.03], "Ge59": [2.58, -2.64, 0.04], "Si78": [-0.08, 2.58, 2.78], "Ge75": [2.6, -0.04, 2.8], "Ge43": [2.68, -0.01, -2.73], "Ge79": [-2.65, 0.05, 2.77], "Si46": [0.0, 2.68, -2.76], "Ge47": [-2.69, 0.05, -2.75], "Si48": [0.0, -2.72, -2.76], "Si80": [0.02, -2.72, 2.88], "Ge54": [1.33, 4.03, -1.3]}}, "change of HSE06's formation energy in a cell of twice the area, eV": 0.04, "higher_forms_without_the_electronic_search": {"HSE06": [{"eV_higher": 0.06, "net_spin_moment_mu_B": 1, "new_bonds_angstrom": {"Ge71–Si72": 2.68}}], "r²SCAN": [{"eV_higher": 0.08, "net_spin_moment_mu_B": 1, "new_bonds_angstrom": {"Ge71–Si72": 2.69}}]}}, {"charge": "−2", "formation_energy_eV": {"HSE06": 3.94, "HISS": 5.08, "r²SCAN": 3.41}, "in_HSE06": {"net_spin_moment_mu_B": 0, "atoms": [{"atom": "Si72", "bonds_angstrom": {"Si78": 2.365, "Ge57": 2.505, "Ge75": 2.512}, "bond_angles_degrees": [90.8, 97.5, 101.2], "iao_charge": 0.02, "iao_charge_in_the_clean_stack": 0.05}, {"atom": "Si55", "bonds_angstrom": {"Si46": 2.362, "Ge61": 2.486, "Ge47": 2.515}, "bond_angles_degrees": [93.9, 95.7, 104.7], "iao_charge": 0.09, "iao_charge_in_the_clean_stack": 0.05}, {"atom": "Ge56", "bonds_angstrom": {"Si48": 2.378, "Ge43": 2.459, "Ge59": 2.52}, "bond_angles_degrees": [97.6, 100.1, 102.1], "iao_charge": -0.16, "iao_charge_in_the_clean_stack": -0.05}, {"atom": "Ge71", "bonds_angstrom": {"Si80": 2.422, "Ge79": 2.472, "Ge63": 2.509}, "bond_angles_degrees": [96.4, 97.6, 103.0], "iao_charge_in_the_clean_stack": -0.04}], "distances_across_the_defect_angstrom": {"Si72–Si55": 2.72, "Si72–Ge71": 2.85, "Si55–Ge56": 3.11, "Ge56–Ge71": 3.28, "Si55–Ge71": 3.36, "Si72–Ge56": 3.36}, "largest_move_of_a_host_atom_angstrom": {"within 5 Å": 0.62, "beyond": 0.18}, "localised_orbitals": [{"eV": 0.16, "spin": "both", "filling": 1.0, "share_on_the_near_atoms": 0.52, "largest_shares": {"Ge71": 0.12, "Ge56": 0.06, "Ge79": 0.05, "Si55": 0.04}}, {"eV": 0.29, "spin": "both", "filling": 1.0, "share_on_the_near_atoms": 0.54, "largest_shares": {"Ge56": 0.1, "Si72": 0.1, "Si48": 0.04, "Si55": 0.04}}, {"eV": 1.18, "spin": "both", "filling": 0.0, "share_on_the_near_atoms": 0.58, "largest_shares": {"Si55": 0.13, "Si72": 0.09, "Ge56": 0.07, "Ge75": 0.04}}], "included_correction_for_periodic_images_eV": 0.12, "near_atoms_angstrom": {"Si72": [0.78, 1.14, 1.13], "Si55": [-0.87, 1.26, -1.04], "Ge71": [-0.97, -1.1, 1.34], "Ge56": [1.02, -1.21, -1.26], "Ge47": [-2.49, 0.1, -2.57], "Ge75": [2.44, 0.0, 2.63], "Ge57": [2.59, 2.56, 0.14], "Ge63": [-2.56, -2.63, 0.15], "Ge61": [-2.62, 2.63, 0.06], "Ge59": [2.61, -2.69, -0.01], "Si78": [-0.14, 2.61, 2.74], "Ge43": [2.68, -0.07, -2.68], "Si46": [0.05, 2.68, -2.69], "Ge79": [-2.67, 0.02, 2.74], "Si48": [0.07, -2.79, -2.77], "Si80": [-0.02, -2.74, 2.86], "Ge54": [1.38, 4.09, -1.31]}}, "change of HSE06's formation energy in a cell of twice the area, eV": -0.1, "higher_forms_without_the_electronic_search": {"HSE06": [{"eV_higher": 0.03, "net_spin_moment_mu_B": 0, "new_bonds_angstrom": {"Si55–Si72": 2.55, "Ge56–Si72": 2.67, "Ge71–Si72": 2.58}}], "r²SCAN": [{"eV_higher": 0.06, "net_spin_moment_mu_B": 0, "new_bonds_angstrom": {"Si55–Si72": 2.56, "Ge56–Si72": 2.69, "Ge71–Si72": 2.59}, "broken_bonds_angstrom": {"Si72–Ge75": 2.73}}]}}, {"charge": "−3", "formation_energy_eV": {"HSE06": 4.97, "HISS": 6.36, "r²SCAN": 4.21}, "in_HSE06": {"net_spin_moment_mu_B": 1, "atoms": [{"atom": "Si72", "bonds_angstrom": {"Si55": 2.431, "Ge71": 2.49, "Ge56": 2.569}, "bond_angles_degrees": [88.4, 92.9, 97.7], "iao_charge": 0.03, "iao_charge_in_the_clean_stack": 0.05}, {"atom": "Si55", "bonds_angstrom": {"Si46": 2.351, "Ge61": 2.382, "Ge47": 2.409, "Si72": 2.431}, "bond_angles_degrees": [103.3, 104.2, 104.4, 106.9, 110.8, 126.9], "iao_charge": 0.0, "iao_charge_in_the_clean_stack": 0.05}, {"atom": "Ge56", "bonds_angstrom": {"Ge43": 2.431, "Ge59": 2.438, "Si48": 2.44, "Si72": 2.569}, "bond_angles_degrees": [101.2, 102.7, 105.8, 107.2, 110.4, 127.6], "iao_charge": -0.09, "iao_charge_in_the_clean_stack": -0.05}, {"atom": "Ge71", "bonds_angstrom": {"Si80": 2.416, "Ge79": 2.423, "Ge63": 2.459, "Si72": 2.49}, "bond_angles_degrees": [102.3, 103.3, 103.8, 108.0, 112.7, 125.4], "iao_charge": -0.09, "iao_charge_in_the_clean_stack": -0.04}, {"atom": "Ge57", "bonds_angstrom": {"Si51": 2.419, "Ge54": 2.473, "Ge65": 2.521}, "bond_angles_degrees": [96.3, 97.4, 99.7], "iao_charge_in_the_clean_stack": -0.05}, {"atom": "Ge75", "bonds_angstrom": {"Si83": 2.385, "Ge67": 2.465, "Ge88": 2.484}, "bond_angles_degrees": [94.3, 95.2, 101.2], "iao_charge": -0.21, "iao_charge_in_the_clean_stack": -0.05}, {"atom": "Si78", "bonds_angstrom": {"Si87": 2.38, "Ge69": 2.397, "Ge86": 2.413}, "bond_angles_degrees": [96.2, 96.7, 107.2], "iao_charge": 0.01, "iao_charge_in_the_clean_stack": 0.04}], "distances_across_the_defect_angstrom": {"Si72–Si55": 2.43, "Si72–Ge71": 2.49, "Si72–Ge56": 2.57, "Ge56–Ge71": 3.53, "Si55–Ge56": 3.62, "Si55–Ge71": 3.71}, "new_bonds_angstrom": {"Si55–Si72": 2.43, "Ge56–Si72": 2.57, "Ge71–Si72": 2.49}, "broken_bonds_angstrom": {"Ge57–Si72": 2.82, "Si72–Ge75": 3.02, "Si72–Si78": 2.67}, "largest_move_of_a_host_atom_angstrom": {"within 5 Å": 1.56, "beyond": 0.32}, "hirshfeld_spins": {"Si72": 0.15, "Si78": 0.14, "Ge56": 0.09, "Si48": 0.05}, "hyperfine_couplings_MHz": [{"atom": "Si72", "isotope": "Si-29", "isotropic": -680.8, "principal_values": [-697.1, -680.2, -665.1]}, {"atom": "Si78", "isotope": "Si-29", "isotropic": -286.9, "principal_values": [-315.7, -272.9, -272.0]}, {"atom": "Ge56", "isotope": "Ge-73", "isotropic": -90.3, "principal_values": [-97.1, -87.8, -85.9]}, {"atom": "Si48", "isotope": "Si-29", "isotropic": -72.1, "principal_values": [-83.5, -67.6, -65.2]}], "localised_orbitals": [{"eV": 0.96, "spin": "up", "filling": 1.0, "share_on_the_near_atoms": 0.52, "largest_shares": {"Si72": 0.13, "Si78": 0.11, "Ge56": 0.08, "Si48": 0.05}}], "included_correction_for_periodic_images_eV": 0.24, "near_atoms_angstrom": {"Si72": [0.3, 0.59, 0.48], "Ge56": [1.28, -1.17, -1.13], "Ge71": [-1.15, -1.2, 1.43], "Si55": [-1.26, 1.42, -1.19], "Si78": [-0.07, 2.32, 2.47], "Ge57": [2.46, 2.38, 0.24], "Ge75": [2.42, 0.18, 2.59], "Si48": [0.07, -2.64, -2.64], "Ge63": [-2.63, -2.68, 0.13], "Ge47": [-2.66, 0.11, -2.65], "Ge43": [2.74, 0.01, -2.68], "Si46": [-0.01, 2.74, -2.69], "Ge59": [2.72, -2.72, 0.09], "Ge79": [-2.73, 0.04, 2.79], "Ge61": [-2.78, 2.76, 0.05], "Si80": [0.06, -2.71, 2.87], "Ge54": [1.39, 4.03, -1.26], "Si51": [4.06, 1.42, -1.29], "Ge67": [4.07, -1.31, 1.53], "Ge69": [-1.37, 4.08, 1.49], "Si87": [-1.38, 1.36, 4.2], "Ge88": [1.42, -1.34, 4.29], "Ge86": [1.27, 3.74, 3.89], "Si83": [4.0, 1.16, 4.08], "Ge65": [4.07, 3.97, 1.37]}}, "change of HSE06's formation energy in a cell of twice the area, eV": 0.04}], "HSE06's levels beyond that range, without the electronic search, eV": {"+1/0": -0.46, "−3/−4": 1.31}, "agreement_of_the_functionals": {"formation_energies_of_one_sign": "4 of 4"}, "run_times": ["r²SCAN relaxation in our DFT code, 56 runs (207 to 208 atoms): 57 to 1,039 s each on 16 vCPUs (AMD EPYC, AMD EPYC 9755, Intel Xeon).", "search of the defect's forms with the learned potential PET-MAD, 2 runs (207 atoms): 184 to 386 s each on 16 vCPUs (AMD EPYC, Intel Xeon).", "r²SCAN single point with a search for lower states in our DFT code, 7 runs (207 to 208 atoms): 113 to 360 s each on 16 vCPUs (AMD EPYC).", "r²SCAN rough single points on the proposed forms in our DFT code, 6 runs (207 atoms): 36 to 156 s each on 16 vCPUs (AMD EPYC, Intel Xeon, Intel Xeon 6975P-C).", "relaxations with a learned potential, and not DFT, 12 runs (207 atoms): 4 to 9 s each on one shared H100.", "HSE06 relaxation in our DFT code, 12 runs (207 to 208 atoms): 256 to 1,932 s each on 16 vCPUs (AMD EPYC, Intel Xeon).", "HSE06 single point with a search for lower states in our DFT code (208 atoms): 31 s on one H200.", "HSE06 single point with a search for lower states in our DFT code, 10 runs (207 atoms): 473 to 5,562 s each on 32 vCPUs (AMD EPYC, Intel Xeon).", "HISS single point with a search for lower states in our DFT code, 4 runs (207 atoms): 661 to 893 s each on 32 vCPUs (AMD EPYC).", "HISS single point with a search for lower states in our DFT code (208 atoms): 64 s on one H100.", "TASK single point with a search for lower states in our DFT code, 5 runs (207 to 208 atoms): 99 to 269 s each on 16 vCPUs (AMD EPYC).", "HSE06 relaxation in our DFT code (416 atoms): 37 s on one H200.", "HSE06 relaxation in our DFT code, 4 runs (415 atoms): 36 to 95 s each on one H100."]}